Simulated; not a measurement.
{"material": "Al(111) on TiSi₂(001) (C54 structure)", "family": "metal films on silicides and a germanide", "design": {"metal": "Al(111)", "substrate": "TiSi2(001)"}, "interface": "Al(111) on TiSi₂(001) (C54 structure)", "metal_structure": "fcc", "model": "A clean film on a clean face, at 0 K. It is strained to a common cell with at least six of its atoms to a layer, and never to a smaller one or a multiple of that, even where the two lattices match, so it usually meets the face at many different sites. The work of adhesion is the work to part them, or twice the metal's surface energy if that is less. The contact angle follows from it by the Young–Dupré equation.", "method": "r²SCAN+rVV10 with PAW at 450 eV, in the DFT code. The learned potential PET-MAD searched for the face's reconstruction and the film's placing, and DFT relaxed the lowest that it found, with the ceramic's lower half held and the film's outer layers rigid. There is no dipole correction. Each material's crystal and surface energy, and an insulator's band edges, were calculated once beforehand, and aren't among this design's timed runs.", "check_against_measurements": {"summary": "No measurement of wetting was found for these crystals, so the values are unchecked. On insulating oxides and halides, the same method's changes were 0.73 J/m² off, against 0.84 for predicting none.", "properties": {}}, "work_of_adhesion_J_per_m2": 2.06, "work_to_part_J_per_m2": 2.64, "work_to_part_before_sides_relax_J_per_m2": 2.72, "work_to_part_by_PET_MAD_J_per_m2": 2.27, "given_back_as_sides_relax_J_per_m2": {"film": 0.06, "ceramic": 0.03}, "contact_angle_degrees": 0, "metal_surface_energy_J_per_m2": 1.03, "ceramic_surface_energy_mean_of_both_faces_J_per_m2": 2.26, "first_layer_above_highest_ceramic_atom_angstrom": 2.18, "first_layer_to_nearest_ceramic_atom": {"Al–Si": {"least_angstrom": 2.52, "mean_angstrom": 2.63, "film_atoms": 17, "film_atoms_near_the_least": 17, "near_means_within_angstrom": 0.35}, "Al–Ti": {"least_angstrom": 2.67, "mean_angstrom": 2.8, "film_atoms": 17, "film_atoms_near_the_least": 17, "near_means_within_angstrom": 0.35}}, "in_the_top_angstrom_of_a_cell_of_the_bare_face": "1 Ti and 2 Si", "area_angstrom2": 117.5, "film_principal_strains": [0.0586, -0.0525], "angle_as_laid_between_film_shortest_in_plane_bond_and_face_shortest_repeat_degrees": 24.5, "k_mesh": [5, 1, 1], "crystals": ["TiSi₂ is indexed in Fddd, with a = 4.771 Å, b = 8.210 Å, c = 8.514 Å, as DFT relaxed it. It started from the Crystallography Open Database's entry 1532210, which PET-MAD relaxed first."], "structure_relaxed_by_PET_MAD": {"cell_angstrom": [[4.748, 0.0, 0.0], [0.138, 24.749, 0.0], [0.0, 0.0, 26.59]], "elements": ["Si", "Si", "Si", "Si", "Si", "Si", "Si", "Si", "Si", "Si", "Si", "Si", "Ti", "Ti", "Ti", "Ti", "Ti", "Ti", "Ti", "Ti", "Ti", "Ti", "Ti", "Ti", "Si", "Si", "Si", "Si", "Si", "Si", "Si", "Si", "Si", "Si", "Si", "Si", "Ti", "Ti", "Ti", "Ti", "Ti", "Ti", "Si", "Si", "Si", "Si", "Si", "Si", "Si", "Si", "Si", "Si", "Si", "Si", "Ti", "Ti", "Ti", "Ti", "Ti", "Ti", "Si", "Si", "Si", "Si", "Si", "Si", "Si", "Si", "Si", "Si", "Si", "Si", "Al", "Al", "Al", "Al", "Al", "Al", "Al", "Al", "Al", "Al", "Al", "Al", "Al", "Al", "Al", "Al", "Al", "Al", "Al", "Al", "Al", "Al", "Al", "Al", "Al", "Al", "Al", "Al", "Al", "Al", "Al", "Al", "Al", "Al", "Al", "Al", "Al", "Al", "Al", "Al", "Al", "Al", "Al", "Al", "Al", "Al", "Al", "Al", "Al", "Al", "Al", "Al", "Al", "Al", "Al", "Al", "Al", "Al", "Al", "Al", "Al", "Al", "Al", "Al", "Al", "Al", "Al", "Al"], "positions_angstrom": [[1.218, 0.607, 5.513], [3.615, 4.732, 5.513], [1.265, 8.857, 5.513], [3.662, 12.982, 5.513], [1.311, 17.107, 5.513], [3.708, 21.231, 5.513], [1.177, 3.518, 5.513], [3.574, 7.643, 5.513], [1.223, 11.768, 5.513], [3.62, 15.892, 5.513], [1.269, 20.017, 5.513], [3.666, 24.142, 5.513], [3.572, 2.062, 5.5], [1.221, 6.187, 5.5], [3.618, 10.312, 5.5], [1.267, 14.437, 5.5], [3.664, 18.562, 5.5], [1.313, 22.687, 5.5], [1.198, 2.062, 7.63], [3.595, 6.187, 7.63], [1.244, 10.312, 7.63], [3.641, 14.437, 7.63], [1.29, 18.562, 7.63], [3.687, 22.687, 7.63], [3.551, 3.454, 7.63], [1.2, 7.579, 7.63], [3.597, 11.704, 7.63], [1.246, 15.828, 7.63], [3.643, 19.953, 7.63], [1.292, 24.078, 7.63], [3.593, 0.671, 7.63], [1.243, 4.796, 7.63], [3.64, 8.92, 7.63], [1.289, 13.045, 7.63], [3.686, 17.17, 7.63], [1.335, 21.295, 7.63], [2.366, 0.001, 9.76], [0.006, 4.117, 9.762], [2.41, 8.232, 9.782], [0.093, 12.368, 9.793], [2.487, 16.506, 9.79], [0.12, 20.63, 9.768], [2.417, 2.72, 9.759], [0.058, 6.841, 9.776], [2.486, 10.971, 9.769], [0.148, 15.108, 9.762], [2.532, 19.235, 9.764], [0.168, 23.356, 9.758], [4.7, 1.391, 9.751], [2.346, 5.499, 9.754], [4.768, 9.619, 9.769], [2.444, 13.771, 9.785], [4.825, 17.91, 9.767], [2.454, 22.03, 9.75], [2.351, 4.072, 11.897], [4.744, 8.194, 11.93], [2.52, 12.375, 11.922], [4.892, 16.538, 11.891], [2.476, 20.667, 11.877], [4.714, 0.001, 11.884], [2.241, 1.379, 11.88], [4.677, 5.488, 11.902], [2.454, 9.702, 11.914], [4.908, 13.851, 11.922], [2.462, 17.966, 11.934], [4.77, 22.041, 11.893], [0.051, 2.703, 11.88], [2.37, 6.755, 11.9], [0.099, 10.872, 11.918], [2.532, 15.104, 11.953], [0.147, 19.259, 11.921], [2.572, 23.363, 11.886], [5.613, 3.72, 14.184], [8.139, 2.182, 14.004], [5.832, 0.726, 14.223], [5.392, 6.601, 14.124], [7.874, 5.197, 14.19], [4.971, 9.496, 14.275], [7.502, 8.142, 14.091], [4.554, 12.371, 14.07], [7.084, 11.01, 14.273], [4.236, 15.242, 14.172], [6.731, 13.827, 14.211], [8.784, 18.122, 14.11], [6.511, 16.679, 14.153], [8.622, 21.024, 14.187], [6.335, 19.572, 14.186], [8.44, 23.998, 14.226], [6.149, 22.527, 14.019], [7.151, 3.614, 16.509], [4.888, 2.175, 16.428], [7.399, 0.704, 16.449], [6.858, 6.555, 16.442], [4.631, 5.093, 16.453], [6.557, 9.438, 16.496], [4.326, 7.984, 16.519], [6.219, 12.372, 16.537], [8.758, 10.914, 16.473], [5.96, 15.254, 16.492], [8.476, 13.795, 16.452], [5.726, 18.144, 16.464], [8.212, 16.699, 16.477], [5.504, 21.061, 16.443], [7.996, 19.583, 16.496], [5.287, 23.964, 16.515], [7.759, 22.506, 16.448], [8.708, 3.557, 18.787], [6.466, 2.101, 18.787], [4.224, 0.645, 18.787], [8.445, 6.468, 18.787], [6.203, 5.012, 18.787], [8.182, 9.38, 18.787], [5.94, 7.924, 18.787], [7.919, 12.292, 18.787], [5.677, 10.836, 18.787], [7.656, 15.203, 18.787], [5.414, 13.747, 18.787], [7.393, 18.115, 18.787], [5.151, 16.659, 18.787], [7.13, 21.026, 18.787], [4.888, 19.571, 18.787], [6.867, 23.938, 18.787], [4.625, 22.482, 18.787], [5.543, 3.556, 21.09], [8.049, 2.101, 21.09], [5.806, 0.645, 21.09], [5.28, 6.468, 21.09], [7.786, 5.012, 21.09], [5.017, 9.38, 21.09], [7.522, 7.924, 21.09], [4.754, 12.292, 21.09], [7.26, 10.836, 21.09], [4.491, 15.203, 21.09], [6.996, 13.747, 21.09], [8.976, 18.115, 21.09], [6.733, 16.659, 21.09], [8.713, 21.026, 21.09], [6.47, 19.571, 21.09], [8.45, 23.938, 21.09], [6.207, 22.482, 21.09]]}, "structure_relaxed_by_DFT": {"cell_angstrom": [[4.748, 0.0, 0.0], [0.138, 24.749, 0.0], [0.0, 0.0, 26.59]], "elements": ["Si", "Si", "Si", "Si", "Si", "Si", "Si", "Si", "Si", "Si", "Si", "Si", "Ti", "Ti", "Ti", "Ti", "Ti", "Ti", "Ti", "Ti", "Ti", "Ti", "Ti", "Ti", "Si", "Si", "Si", "Si", "Si", "Si", "Si", "Si", "Si", "Si", "Si", "Si", "Ti", "Ti", "Ti", "Ti", "Ti", "Ti", "Si", "Si", "Si", "Si", "Si", "Si", "Si", "Si", "Si", "Si", "Si", "Si", "Ti", "Ti", "Ti", "Ti", "Ti", "Ti", "Si", "Si", "Si", "Si", "Si", "Si", "Si", "Si", "Si", "Si", "Si", "Si", "Al", "Al", "Al", "Al", "Al", "Al", "Al", "Al", "Al", "Al", "Al", "Al", "Al", "Al", "Al", "Al", "Al", "Al", "Al", "Al", "Al", "Al", "Al", "Al", "Al", "Al", "Al", "Al", "Al", "Al", "Al", "Al", "Al", "Al", "Al", "Al", "Al", "Al", "Al", "Al", "Al", "Al", "Al", "Al", "Al", "Al", "Al", "Al", "Al", "Al", "Al", "Al", "Al", "Al", "Al", "Al", "Al", "Al", "Al", "Al", "Al", "Al", "Al", "Al", "Al", "Al", "Al", "Al"], "positions_angstrom": [[1.218, 0.607, 5.513], [3.615, 4.732, 5.513], [1.265, 8.857, 5.513], [3.662, 12.982, 5.513], [1.311, 17.107, 5.513], [3.708, 21.231, 5.513], [1.177, 3.518, 5.513], [3.574, 7.643, 5.513], [1.223, 11.768, 5.513], [3.62, 15.892, 5.513], [1.269, 20.017, 5.513], [3.666, 24.142, 5.513], [3.572, 2.062, 5.5], [1.221, 6.187, 5.5], [3.618, 10.312, 5.5], [1.267, 14.437, 5.5], [3.664, 18.562, 5.5], [1.313, 22.687, 5.5], [1.198, 2.062, 7.63], [3.595, 6.187, 7.63], [1.244, 10.312, 7.63], [3.641, 14.437, 7.63], [1.29, 18.562, 7.63], [3.687, 22.687, 7.63], [3.551, 3.454, 7.63], [1.2, 7.579, 7.63], [3.597, 11.704, 7.63], [1.246, 15.828, 7.63], [3.643, 19.953, 7.63], [1.292, 24.078, 7.63], [3.593, 0.671, 7.63], [1.243, 4.796, 7.63], [3.64, 8.92, 7.63], [1.289, 13.045, 7.63], [3.686, 17.17, 7.63], [1.335, 21.295, 7.63], [2.363, 0.002, 9.77], [0.006, 4.117, 9.773], [2.413, 8.233, 9.794], [0.083, 12.371, 9.801], [2.481, 16.512, 9.802], [0.117, 20.635, 9.779], [2.414, 2.711, 9.778], [0.062, 6.822, 9.8], [2.476, 10.969, 9.792], [0.133, 15.112, 9.776], [2.522, 19.235, 9.784], [0.161, 23.354, 9.78], [4.704, 1.4, 9.773], [2.355, 5.506, 9.776], [4.768, 9.622, 9.782], [2.438, 13.783, 9.807], [4.821, 17.926, 9.787], [2.455, 22.043, 9.771], [2.373, 4.074, 11.909], [4.769, 8.205, 11.942], [2.487, 12.371, 11.944], [4.878, 16.54, 11.899], [2.462, 20.673, 11.89], [4.708, 0.004, 11.905], [2.233, 1.352, 11.913], [4.709, 5.465, 11.952], [2.41, 9.687, 11.942], [4.89, 13.866, 11.924], [2.456, 17.965, 11.956], [4.748, 22.03, 11.918], [0.075, 2.72, 11.907], [2.404, 6.757, 11.923], [0.074, 10.872, 11.916], [2.516, 15.105, 11.987], [0.146, 19.279, 11.955], [2.573, 23.386, 11.917], [5.58, 3.761, 14.177], [8.148, 2.172, 13.99], [5.844, 0.734, 14.237], [5.371, 6.633, 14.159], [7.858, 5.233, 14.201], [4.99, 9.571, 14.268], [7.53, 8.135, 14.07], [4.653, 12.37, 14.04], [7.194, 10.97, 14.294], [4.308, 15.228, 14.187], [6.833, 13.82, 14.26], [8.811, 18.118, 14.114], [6.564, 16.666, 14.142], [8.64, 21.023, 14.19], [6.347, 19.56, 14.193], [8.428, 24.0, 14.237], [6.151, 22.516, 14.006], [7.152, 3.617, 16.51], [4.89, 2.194, 16.44], [7.409, 0.718, 16.465], [6.863, 6.554, 16.471], [4.632, 5.097, 16.474], [6.574, 9.426, 16.5], [4.34, 7.984, 16.518], [6.263, 12.35, 16.542], [8.786, 10.909, 16.527], [5.993, 15.258, 16.513], [8.524, 13.784, 16.482], [5.75, 18.153, 16.489], [8.244, 16.705, 16.487], [5.521, 21.08, 16.457], [8.014, 19.602, 16.508], [5.295, 23.979, 16.528], [7.767, 22.525, 16.476], [8.692, 3.56, 18.8], [6.45, 2.104, 18.8], [4.208, 0.648, 18.8], [8.429, 6.471, 18.8], [6.187, 5.015, 18.8], [8.166, 9.383, 18.8], [5.924, 7.927, 18.8], [7.903, 12.294, 18.8], [5.661, 10.839, 18.8], [7.64, 15.206, 18.8], [5.398, 13.75, 18.8], [7.377, 18.118, 18.8], [5.135, 16.662, 18.8], [7.114, 21.029, 18.8], [4.872, 19.574, 18.8], [6.851, 23.941, 18.8], [4.609, 22.485, 18.8], [5.527, 3.559, 21.104], [8.033, 2.104, 21.104], [5.79, 0.648, 21.104], [5.264, 6.471, 21.104], [7.77, 5.015, 21.104], [5.001, 9.383, 21.104], [7.506, 7.927, 21.104], [4.738, 12.294, 21.104], [7.244, 10.839, 21.104], [4.475, 15.206, 21.104], [6.98, 13.75, 21.104], [8.96, 18.118, 21.104], [6.717, 16.662, 21.104], [8.697, 21.029, 21.104], [6.454, 19.574, 21.104], [8.434, 23.941, 21.104], [6.191, 22.485, 21.104]]}, "work_of_adhesion_is_capped": "The calculated work to part is larger than the metal's own work of cohesion, so the work of adhesion is the latter. The work to part is the interface's, and a margin of under about 0.1 J/m² doesn't settle which would break first.", "run_times": ["search of a film's placings with PET-MAD (140 atoms): 97 s on 16 vCPUs (AMD EPYC).", "r²SCAN+rVV10 relaxation of a slab, 5 runs (68 to 140 atoms): 44 to 121 s each on 16 vCPUs (AMD EPYC, Intel Xeon)."]}